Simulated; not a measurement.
{"formula": "MnTi2GeO6", "space_group": "R3", "property": "lattice thermal conductivity", "of": {"temperature_K": 300}, "method": {"name": "the phonons' Boltzmann equation with three-phonon, four-phonon and isotope scattering but none by spins, and wave-like tunnelling between branches, on forces from r²SCAN+U", "program": "The DFT code, phono3py 4.13 and FourPhonon 1.3, with our own scripts for the force constants", "known_error": "In our test of r²SCAN near 300 K on 7 crystals with such strongly damped phonons, it was typically a factor of 1.4 from the measured value, and mostly too low. None of those was a metal or a magnet, or held hydrogen."}, "notes": ["The crystal is taken as perfectly ordered, and any mixing of its elements on one kind of site, as in a solid solution, would usually lower the conductivity, and greatly if their masses differ widely.", "The conductivity is a mean over directions, for the perfect lattice as it is at 0 K, whether or not that survives to this temperature.", "The force constants were fitted to the forces in 70 randomly displaced supercells, with Born charges found by perturbation theory with PBEsol+U, on the crystal as relaxed in that, with a U of 3.9 eV on Mn.", "The strongest bonds set the cubic forces' share, which says little of a loosely held atom.", "The carriers' medians are weighted by the heat that each mode carries, and that of the free path needn't be the product of the other two. These medians follow whichever modes still carry the heat, so more scattering can raise them.", "The carriers' speed along a direction is only its part that way, and the figures that name no direction are of the mean.", "Branches are counted from the lowest at each wavevector.", "The phonons' mesh has 1,089 wavevectors, and a listed mode's share of the heat is that of all its equivalent wavevectors together. The modes nearest Γ also stand for the longer waves that the mesh misses, so their shares, and those of the lowest frequencies, depend on the mesh.", "Tunnelling between branches is in the conductivity, and is left out of the shares of the heat and of the medians.", "An element's sites are numbered in the order in which the structure lists them.", "The heat capacity and the diffusivity too are the vibrations' alone.", "Wavevectors q are in the reciprocal axes of the conventional cell.", "The remaining notes are on the crystal's structure and ground state.", "In our tests on oxides, the gap in r²SCAN with a U missed measured ones by 0.5 eV on average, and was about as often too wide as too narrow.", "r²SCAN+U can choose the wrong magnetic order, or give one to a crystal that really has none."], "caution": "Some of these results are doubtful; see the notes after them.", "structure": {"cell": {"a": 5.102, "c": 15.577}, "sites": [["Mn", "3a", 0, 0, 0], ["Ti", "3a", 0, 0, 0.2087], ["Ti", "3a", 0, 0, 0.5208], ["Ge", "3a", 0, 0, 0.7392], ["O", "9b", 0.0104, 0.3666, 0.7883], ["O", "9b", 0.0209, 0.6817, 0.2606]], "relaxed_in": "r²SCAN+U (U = 1.7 eV on Mn and 1.4 eV on Ti)", "starting_structure": "a calculated one, made by putting other elements into a structure from the Materials Project or the Crystallography Open Database and relaxing it with the learned potential PET-OMat"}, "values": {"conductivity_W_per_m_K": 2.0, "conductivity_by_axis_W_per_m_K": {"a": 2.5, "b": 2.5, "c": 0.96}, "isotopically_pure_conductivity_W_per_m_K": 2.0, "conductivity_in_100_nm_grains_W_per_m_K": 1.8, "conductivity_by_axis_within_one_100_nm_grain_W_per_m_K": {"a": 2.2, "b": 2.2, "c": 0.93}, "frequency_below_which_heat_is_carried_in_100_nm_grains_cm-1": {"50%": 73, "90%": 292}, "percent_of_heat_by_the_lowest_three_branches_in_100_nm_grains": 70, "lattice_thermal_diffusivity_mm2_per_s": 0.7, "isochoric_heat_capacity_MJ_per_m3_K": 2.81, "heat_carriers": {"median_free_path_nm": 6.2, "median_speed_km_per_s": 2.9, "median_lifetime_ps": 1.7, "percent_of_heat_capacity_that_carries_half_the_heat": 0.72}, "heat_carriers_along_the_best_direction": {"median_speed_km_per_s": 2.4, "median_lifetime_ps": 1.9, "percent_of_heat_capacity_that_carries_half_the_heat": 0.41}, "heat_carriers_along_the_worst_direction": {"median_speed_km_per_s": 1.3, "median_lifetime_ps": 1.0, "percent_of_heat_capacity_that_carries_half_the_heat": 1.1}, "frequency_below_which_heat_is_carried_cm-1": {"50%": 66, "90%": 264}, "percent_of_heat_by_frequency_cm-1": {"0 to 50": 27, "50 to 100": 44, "100 to 150": 9, "150 to 200": 6, "200 to 250": 4, "250 to 300": 3, "300 to 350": 2, "350 to 400": 2, "over 400": 4}, "percent_of_heat_by_branch": {"1": 14, "2": 32, "3": 28, "4": 2, "5": 2, "6": 2, "7 to 30": 20}, "modes_that_carry_the_most_heat": [{"branch": 3, "at": "q = (1/11, 0, 0)", "equivalent_wavevectors": 6, "frequency_cm-1": 50, "speed_km_per_s": 7.2, "lifetime_ps": 6.4, "percent_of_heat": 9.8}, {"branch": 2, "at": "q = (1/11, 0, 0)", "equivalent_wavevectors": 6, "frequency_cm-1": 27, "speed_km_per_s": 3.8, "lifetime_ps": 18, "percent_of_heat": 7.8}, {"branch": 3, "at": "q = (1/11, 0, 1/3)", "equivalent_wavevectors": 6, "frequency_cm-1": 59, "speed_km_per_s": 6.4, "lifetime_ps": 2.9, "percent_of_heat": 3.3}, {"branch": 3, "at": "q = (0, 1/11, 1/3)", "equivalent_wavevectors": 6, "frequency_cm-1": 54, "speed_km_per_s": 5.9, "lifetime_ps": 2.9, "percent_of_heat": 2.7}, {"branch": 2, "at": "q = (0, 1/11, 1/3)", "equivalent_wavevectors": 6, "frequency_cm-1": 34, "speed_km_per_s": 3.6, "lifetime_ps": 6.3, "percent_of_heat": 2.2}, {"branch": 3, "at": "q = (1/11, 1/11, 0)", "equivalent_wavevectors": 6, "frequency_cm-1": 85, "speed_km_per_s": 6.5, "lifetime_ps": 2.2, "percent_of_heat": 2.1}, {"branch": 2, "at": "q = (1/11, 1/11, 0)", "equivalent_wavevectors": 6, "frequency_cm-1": 46, "speed_km_per_s": 3.7, "lifetime_ps": 5.8, "percent_of_heat": 1.9}, {"branch": 2, "at": "q = (2/11, −1/11, 1/3)", "equivalent_wavevectors": 6, "frequency_cm-1": 45, "speed_km_per_s": 3.7, "lifetime_ps": 5.0, "percent_of_heat": 1.5}], "heat_capacity_weighted_anharmonic_linewidth_percent_of_frequency": 7.7, "cubic_forces_at_classical_thermal_displacements_percent_of_harmonic": 16, "four_phonon_percent_of_heat_carrying_phonons_scattering": 12, "tunnelling_percent_of_conductivity": 42}, "ground_state": {"method": "r²SCAN+U", "program": "dft", "energy_above_hull_meV_per_atom": 142, "magnetic_order": "antiferromagnetic"}, "notes_on_the_results": {"notes": ["The forces are those of the antiferromagnetic state that was calculated, at 0 K. Its spins then have less symmetry than the crystal, so the fit averages the force constants over their domains, and misses the harmonic forces by 1.3%. Heat that the spins carry is left out, and so is their scattering of phonons. That scattering would lower the lattice's part, above all where the spins are disordered. In our test at 300 K, MnF₂, MnO and MnTe, and NiO and Fe₂O₃ with a U, came out at 0.7 to 1.4 times their measured conductivities, but Cr₂O₃ at 3.4 times.", "The conductivity would be 9% higher without four-phonon scattering, and 1% lower in the relaxation-time approximation.", "Our own correction for the longest sound waves, which phono3py's mesh samples poorly, gives 8% of the conductivity.", "The grains' walls are taken to scatter every phonon. The conductivity in grains includes 0.82 W/(m K) of tunnelling, which was calculated again with the walls' scattering added to the modes' widths. The values by axis within one grain include tunnelling.", "Tunnelling isn't calculated again for the mean values without four-phonon scattering and with one isotope of each element, but is held at 0.82 W/(m K).", "By the fitted force constants, the lowest optical mode at Γ is 145 cm⁻¹, moving the atoms mostly along c, with 68% of its kinetic energy on Mn and 16% on Ge; and the lowest mode of the waves that double the cell, at q = (0, 0, 3/2), is 47 cm⁻¹, moving the atoms mostly perpendicular to c, with 37% of its kinetic energy on O (20% on O1 and 17% on O2), 34% on Ti (18% on Ti1 and 16% on Ti2), 20% on Mn and 10% on Ge. A mode can be low because its atoms are heavy, so these shares needn't show which atom is held most loosely.", "At 300 K its phonons are strongly damped. Heat then also shifts their frequencies, which is left out, and can change the value by a third or more.", "A separate calculation of its harmonic spectrum, by frozen waves, found no imaginary mode at its own wavevectors."]}, "run_times": {"this_property": ["Drawing of randomly displaced supercells: 2 s on 4 vCPUs (AMD EPYC).", "r²SCAN+U single point, 74 runs (spin-polarised): from 13 s (60 atoms, 2×2×2 k-mesh) to 72 s (100 atoms, 12 k-points) on 16 vCPUs (AMD EPYC), summing to 46 min.", "PBEsol+U single point (20 atoms, 48 k-points, spin-polarised): 20 s on 4 vCPUs (AMD EPYC).", "PBEsol+U single point (20 atoms, 192 k-points, spin-polarised): 28 s on 16 vCPUs (AMD EPYC).", "PBEsol+U relaxation (20 atoms, 48 k-points, spin-polarised, 8 steps): 23 s on 16 vCPUs (AMD EPYC).", "PBEsol+U single point with band energies, 3 runs (20 atoms, 192 k-points, spin-polarised): from 23 s (bands at 15 k-points) to 45 s (bands at 144 k-points) on 16 vCPUs (AMD EPYC), summing to 1.8 min.", "PBEsol+U DFPT permittivity and Born charges with their ground state (20 atoms, 80 k-points, further k-points of its own for the field's response, spin-polarised): 56 s on 16 vCPUs (AMD EPYC).", "phono3py and FourPhonon, phonon Boltzmann transport with three-phonon scattering and randomly sampled four-phonon processes, after a fit of force constants to given forces (10 atoms, 1,089 three-phonon q-points): 5.1 min on 16 vCPUs (AMD EPYC).", "Together these used 15 vCPU-hours."]}}